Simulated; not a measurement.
{"formula": "HgSO4", "space_group": "Pmn2_1", "property": "piezoelectric response", "method": {"name": "r²SCAN, from the Berry phases and stresses of strained cells, the Born charges and the vibrations at Γ, at 0 K", "program": "dft", "known_error": "In our tests of r²SCAN on three crystals like wurtzite, d₃₃ was 2 to 20% from the measured one, and a soft crystal's coefficients, or those whose electrons' and atoms' parts largely cancel, can be much further off."}, "notes": ["The coefficients are the independent ones of one domain, in Voigt's notation, with x along a and y in the plane of a and b. e is for a held strain, and d for a free crystal. Both change sign in the inverted crystal.", "The values leave out spin–orbit coupling.", "The remaining notes are on the crystal's structure and ground state.", "The gap in r²SCAN is typically 20 to 30% too narrow, by our tests."], "caution": "Some of these results are doubtful; see the notes after them.", "values": {"largest_longitudinal_e_C_per_m2": 0.46, "largest_longitudinal_d_pC_per_N": 12.4, "largest_shear_d_pC_per_N": 29.4, "size_of_hydrostatic_d_pC_per_N": 2.9, "largest_longitudinal_g_mV_m_per_N": 108, "largest_thickness_coupling_k2_percent": 2.1, "largest_shear_thickness_coupling_k2_percent": 11.2, "largest_clamped_film_e31f_C_per_m2": 0.8, "largest_harvesting_figure_GPa": 6.1, "e_C_per_m2": {"e15": -0.45, "e24": -0.09, "e31": -0.46, "e32": -0.02, "e33": 0.46}, "d_pC_per_N": {"d15": -29.4, "d24": -3.8, "d31": -7.0, "d32": -0.3, "d33": 10.2}, "elastic_constants_GPa": {"C11": 165, "C12": 60.8, "C13": 69.3, "C22": 85.9, "C23": 41.8, "C33": 93.4, "C44": 23.2, "C55": 15.2, "C66": 15.2}}, "structure": {"cell": {"a": 6.627, "b": 4.797, "c": 4.849}, "sites": [["Hg", "2a", 0, 0.1758, 0], ["S", "2a", 0, 0.6768, 0.4889], ["O", "2a", 0, 0.3734, 0.4345], ["O", "2a", 0, 0.7145, 0.7909], ["O", "4b", 0.1775, 0.8139, 0.3566]], "relaxed_in": "r²SCAN", "starting_structure": "a measured one from the Crystallography Open Database"}, "ground_state": {"method": "r²SCAN", "program": "dft", "energy_above_hull_meV_per_atom": 0, "magnetic_order": "none"}, "notes_on_the_results": {"notes": ["The longitudinal e is largest in size along c, at +0.46 C/m². Of that, −0.51 comes from the electrons with the atoms held, and +0.97 from the atoms' shifts, to which the vibration at 1075 cm⁻¹ (57% O and 43% S, by kinetic energy) gives +0.65.", "A plate's most nearly longitudinal thickness vibration has a coupling k² of up to 2.1%, with the plate's normal along c. Along it, the static permittivity with the cell held is 11.5, and the stiffness against stretching is 93 GPa. A shear thickness vibration's k² is up to 11.2%, with the normal along a. Its motion is along (x, y, z) = (0.00, 0.00, 1.00), with an e of 0.45 C/m² in size and a stiffness at zero field of 15.2 GPa. The static permittivity along that normal is 11.7.", "In a film that its substrate holds in the plane, the transverse coefficient e₃₁,f, which is the charge on its faces for a stretch in the plane, is up to 0.80 C/m² in size, with the film's normal along c. With that normal, e₃₁,f is −0.80 C/m² for a stretch along (x, y, z) = (1.00, 0.00, 0.00), against −0.23 for one across that. Of the −0.80, +0.60 comes from the electrons with the atoms held, and −1.40 from the atoms' shifts. The harvesting figure e₃₁,f²/ε is up to 6.1 GPa, with the normal along c, where the film's relative permittivity is 11.8.", "In size, the largest longitudinal d is 12.4 pC/N, along (x, y, z) = (0.86, 0.00, 0.51). The largest voltage coefficient g of a plate with electrodes on its faces, which is d over the free crystal's permittivity, both along its normal, is 108 mV m/N, along (x, y, z) = (0.86, 0.00, 0.52). The largest shear coefficient of any cut is 29.4 pC/N in size, with the field along a, and the shear in a plane that contains the field. The hydrostatic coefficient, which is the polarisation that an equal pressure on all sides gives, is 2.9 pC/N in size. For a field along the polar axis, in whichever sense gives the larger result, the least of the three principal strain coefficients is −7.0 pC/N.", "Without the outer atoms of its molecular groups or complex anions, the crystal is within 0.2 Å of having an inversion centre. So the effect rests on the orientation that those have here."]}, "run_times": {"this_property": ["r²SCAN DFPT Γ-point phonons, permittivity and Born charges with their ground state (12 atoms, 96 k-points, further k-points of its own for the field's response): 1.8 min on 4 vCPUs (AMD EPYC 9R45).", "r²SCAN single point with Berry-phase polarisation, 7 runs (12 atoms, 120 k-points): 13 to 23 s each on 4 vCPUs (AMD EPYC), summing to 2.0 min.", "Together these used 15 vCPU-minutes."]}}